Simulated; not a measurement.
{"formula": "MgTiRhAl", "space_group": "F-43m", "property": "second-order optical susceptibility", "method": {"name": "r²SCAN perturbation theory to third order, for the electrons at low frequency with the ions held", "program": "The DFT code, with our own scripts for the figures over directions", "known_error": "In our tests on CdTe, ZnGeP₂, GaAs and ZnO, whose gaps in r²SCAN are under 1.5 eV, the largest entries were 1.2, 1.2, 1.35 and 3.2 times those measured with infrared light (ZnO's by Zu et al., arXiv:2304.14532), and a smaller entry was far rougher."}, "notes": ["The response has local fields but no excitons, and keeps r²SCAN's own gap, which is about 1.0 eV on its k-mesh, though a mesh can miss the band edges.", "d is half of χ⁽²⁾, in Voigt's notation with x, y and z along a, b and c. Symmetry, and Kleinman's at low frequency, gives the entries that aren't listed, and all change sign in the inverted crystal.", "A powder's d is Kurtz and Perry's root mean square over orientations, which ignores phase matching. The largest d is a size, without its sign.", "A direction in square brackets is a lattice vector's.", "The remaining notes are on the crystal's structure and ground state.", "In an intermetallic compound, boride, carbide or silicide of a transition metal, the gap in r²SCAN can be too wide as well as too narrow."], "structure": {"cell": {"a": 6.227}, "sites": [["Mg", "4a", 0, 0, 0], ["Ti", "4c", 0.25, 0.25, 0.25], ["Rh", "4b", 0.5, 0.5, 0.5], ["Al", "4d", 0.75, 0.75, 0.75]], "relaxed_in": "r²SCAN", "starting_structure": "a calculated one from the Open Quantum Materials Database"}, "values": {"powder_d_pm_per_V": 45.7, "largest_d_with_pump_and_harmonic_polarised_alike_pm_per_V": 62.4, "light_polarised_for_that_d": "along [111]", "d_pm_per_V": {"d14": 54.0}, "refractive_index": 4.641, "miller_ratio_pm_per_V": 0.005}, "ground_state": {"method": "r²SCAN", "program": "dft", "energy_above_hull_meV_per_atom": 66, "magnetic_order": "none"}, "notes_on_the_results": {"notes": ["Miller's ratio is the powder's d over the cube of the mean linear susceptibility. The run bounds its own numerical error at 0.07 pm/V in an entry of d."]}, "run_times": {"this_property": ["r²SCAN DFPT Raman tensors and χ⁽²⁾ with their ground state (4 atoms, 5×5×5 k-mesh, 8×8×8 k-mesh for the density and further k-points of its own for the field's response): 13 s on 16 vCPUs (Intel Xeon)."]}}